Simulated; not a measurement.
{"formula": "C8H12FNO4S", "space_group": "P-1", "property": "refractive index and optical absorption", "method": {"name": "r²SCAN+rVV10 by independent particles, moved to HSE06's gap, without excitons, local fields, phonons or spin–orbit coupling", "program": "dft", "known_error": "In our tests on three crystals of molecules or rare-gas atoms the refractive index was 6 to 9% too high, partly because their relaxed cells are denser than the measured ones."}, "notes": ["Local fields, which are strong in a molecule or a molecular ion, would lower the index most along its bonds, and can halve the birefringence, though they hardly changed a carbonate's.", "The onsets rest on HSE06's gap, which is too narrow in such crystals, and leave out excitons, which lower a real edge and so take back much of that error, or reverse it. In our two tests, that gap lay 0.3 and 0.4 eV above the measured edge of absorption.", "Coordinates of k are in the reciprocal axes of the conventional cell.", "The remaining notes are on the crystal's structure and ground state.", "In a crystal of molecules, the gap in r²SCAN+rVV10 was typically 35 to 45% narrower than by G₀W₀ in our tests."], "values": {"refractive_index_at_long_wavelengths": 1.65, "electronic_permittivity": 2.71, "refractive_index_at_589_nm": 1.67, "refractive_index_at_589_nm_by_polarisation": {"at 39° from b": 1.55, "at 47° from c": 1.67, "at 24° from a": 1.78}, "birefringence_at_long_wavelengths": 0.211, "birefringence_at_589_nm": 0.233, "abbe_number": 40, "onset_of_direct_absorption_at_1_per_μm_eV": 4.72, "onset_above_band_gap_eV": 0.13, "onset_of_direct_absorption_at_10_per_μm_eV": 4.89, "direct_absorption_at_589_nm_per_μm": 0, "efficiency_of_an_ideal_solar_cell_0.5_μm_thick_by_direct_absorption_percent": 0.0}, "structure": {"cell": {"a": 6.917, "b": 7.479, "c": 9.624, "alpha": 80.61, "beta": 81.14, "gamma": 78.35}, "sites": [["C", "2i", 0.0313, 0.357, 0.3031], ["C", "2i", 0.0505, 0.6147, 0.1129], ["C", "2i", 0.0532, 0.2218, 0.9711], ["C", "2i", 0.2499, 0.167, 0.9543], ["C", "2i", 0.2631, 0.4015, 0.7342], ["C", "2i", 0.3039, 0.2547, 0.6318], ["C", "2i", 0.3803, 0.2631, 0.8424], ["C", "2i", 0.4663, 0.1414, 0.7213], ["H", "2i", 0.0411, 0.8485, 0.9466], ["H", "2i", 0.0541, 0.3871, 0.4061], ["H", "2i", 0.0685, 0.7422, 0.6806], ["H", "2i", 0.1726, 0.2984, 0.2475], ["H", "2i", 0.1814, 0.1797, 0.6432], ["H", "2i", 0.3189, 0.0501, 1.0236], ["H", "2i", 0.3497, 0.2987, 0.5201], ["H", "2i", 0.3394, 0.5164, 0.6922], ["H", "2i", 0.3577, 0.674, 0.9188], ["H", "2i", 0.4736, -0.0077, 0.7484], ["H", "2i", 0.4287, 0.3745, 0.1495], ["H", "2i", 0.4901, 0.3135, 0.8891], ["O", "2i", 0.1485, 0.9208, 0.259], ["O", "2i", 0.2331, 0.5617, 0.0808], ["O", "2i", 0.2883, 0.636, 0.408], ["O", "2i", 0.4501, 0.716, 0.8384], ["N", "2i", 0.058, 0.4767, 0.7817], ["S", "2i", 0.2924, 0.8233, 0.3491], ["F", "2i", 0.2605, 0.9345, 0.481]], "relaxed_in": "r²SCAN+rVV10", "starting_structure": "a measured one from the Crystallography Open Database"}, "ground_state": {"method": "r²SCAN+rVV10", "program": "dft", "energy_above_hull_meV_per_atom": 254, "magnetic_order": "none"}, "notes_on_the_results": {"notes": ["Every transition is moved up by 1.04 eV, which makes the least direct gap 4.71 eV, as in HSE06. The band gap in HSE06 is 4.60 eV, and without phonons nothing is absorbed between the two.", "The transition across r²SCAN+rVV10's least direct gap, at the zone-boundary point k = (0.5, 0.5, 0), is forbidden or nearly so: its Kane energy 2|p|²/m is under 0.01 eV. The first transition at that point whose mean Kane energy is 1 eV or more lies 1.17 eV higher.", "Some polarisation reaches 1 per μm at 4.71 eV, and at 4.93 eV all of them do, a spread of 0.22 eV. The first polarisation lies at 7° from a and the last at 7° from a, 13° apart. In between, the strongest absorption falls back to 1.1 per μm, at 4.83 eV.", "Up to 12 eV, the mean ε₂, smoothed by 0.1 eV, has peaks of 1.0 at 4.9 eV, 2.5 at 5.9 eV, 1.2 at 8.2 eV and 1.7 at 9.6 eV.", "The remaining notes are on the crystal's structure and ground state.", "Its volume ends 11% smaller and its cell's c ends 7% shorter than in the measured structure from which it began. The calculation leaves out thermal and zero-point expansion."]}, "run_times": {"this_property": ["HSE06 single point with band energies (54 atoms, 12 k-points, bands at 7 k-points): 22 s on 16 vCPUs (AMD EPYC).", "r²SCAN+rVV10 single point with independent-particle optics (54 atoms, 45 k-points, 208 bands, k·p interpolation between the k-points): 38 s on 16 vCPUs (AMD EPYC).", "r²SCAN+rVV10 single point with independent-particle optics (54 atoms, 45 k-points, 1 k-point for the optics, 79 empty bands): 21 s on 16 vCPUs (AMD EPYC).", "Together these used 22 vCPU-minutes."]}}